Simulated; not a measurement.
{"formula": "Li4Cu3Cr3Sb2O16", "space_group": "Cm", "property": "plasma frequency and Fermi velocity", "method": {"name": "r²SCAN+U (U = 3 eV on Cu and 1 eV on Cr)", "program": "The DFT code and BoltzTraP2 26.3.1", "known_error": "In our tests on 28 metals, its plasma frequencies missed the measured ones by 13% in the median and were mostly too high, most of all in the magnets Fe and FeSn, at 1.7 and 2.6 times the measured."}, "notes": ["BoltzTraP2 interpolated the bands from 536 irreducible k-points. The sums over the Fermi surface are at 300 K, without spin–orbit coupling. The plasma frequency is Drude's, unscreened. All electrons are taken to have one mean free path λ, which isn't calculated. Correlations that make electrons heavier are left out.", "These figures depend on the U, and this method can leave a real Mott insulator metallic.", "These are the figures of the magnetic order that is given, and can change much with that order.", "The remaining notes are on the crystal's structure and ground state.", "r²SCAN+U can choose the wrong magnetic order, or give one to a crystal that really has none."], "caution": "Some of these results are doubtful; see the notes after them.", "structure": {"cell": {"a": 10.1, "b": 5.864, "c": 9.493, "beta": 90.35}, "sites": [["Li", "2a", 0, 0, 0], ["Li", "2a", -0.0017, 0, 0.5015], ["Li", "2a", 0.3269, 0, 0.5898], ["Li", "2a", 0.6615, 0, 0.089], ["Cu", "2a", 0.1649, 0, 0.2788], ["Cu", "4b", 0.0806, 0.2544, 0.7787], ["Cr", "2a", 0.8254, 0, 0.7777], ["Cr", "4b", 0.4095, 0.2457, 0.2775], ["Sb", "2a", 0.3299, 0, 0.0029], ["Sb", "2a", 0.6598, 0, 0.5044], ["O", "2a", 0.162, 0, 0.8995], ["O", "2a", 0.3317, 0, 0.3828], ["O", "2a", 0.4783, 0, 0.1513], ["O", "2a", 0.5121, 0, 0.6477], ["O", "2a", 0.6665, 0, 0.8826], ["O", "2a", 0.8285, 0, 0.3959], ["O", "2a", 0.993, 0, 0.1878], ["O", "2a", 0.9928, 0, 0.6878], ["O", "4b", 0.0741, 0.2504, 0.3995], ["O", "4b", 0.2393, 0.2799, 0.6489], ["O", "4b", 0.2587, 0.2267, 0.1483], ["O", "4b", 0.4122, 0.2547, 0.8984]], "relaxed_in": "r²SCAN+U (U = 3 eV on Cu and 1 eV on Cr)", "starting_structure": "a calculated one from the Alexandria database"}, "values": {"plasma_frequency_eV": 0.47, "rms_fermi_velocity_1e5_m_per_s": 0.85, "resistivity_times_mean_free_path_1e-16_ohm_m2": 211, "lowest_plasma_frequency_eV": 0.34, "highest_plasma_frequency_eV": 0.54, "resistivity_times_mean_free_path_along_best_axis_1e-16_ohm_m2": 171, "resistivity_times_mean_free_path_along_worst_axis_1e-16_ohm_m2": 323, "spin_polarisation_of_current_percent": 100}, "ground_state": {"method": "r²SCAN+U", "program": "dft", "energy_above_hull_meV_per_atom": 60, "magnetic_order": "ferrimagnetic", "kind_of_order_is_decided_in_this_method": false}, "notes_on_the_results": {"notes": ["The plasma frequency is 0.54 eV at 5° from a, 0.51 along b and 0.34 at 5° from the normal to the ab plane, with a root mean square of 0.47.", "The resistivity times λ is 171 × 10⁻¹⁶ Ω m² at 5° from a, 190 along b and 323 at 5° from the normal to the ab plane, with a harmonic mean of 211.", "The mean plasma frequency is 0.47 eV for the majority spin and 0.00 eV for the minority spin, which add in squares. In these sums the two spins have 0.12 and 0.00 states per eV and atom. With one relaxation time, the current's spin polarisation is 100%, in favour of the majority spin.", "In this method it has few carriers, whose number rests on a slight overlap of the bands, so these figures are only rough.", "The remaining notes are on the crystal's structure and ground state.", "The magnetic order is undecided, since the lowest states are too close to rank with confidence.", "The crystal comes out as a metal with its U, which suits insulators: a U favours moments, and an order of charges or orbitals that would open a gap can be missed."]}, "run_times": {"this_property": ["r²SCAN+U single point with band energies, 6 runs (28 atoms, 336 k-points, spin-polarised): from 2.0 min (bands at 82 k-points) to 6.9 min (bands at 268 k-points) on 16 vCPUs, summing to 28 min.", "BoltzTraP2, band interpolation and Boltzmann transport, 3 runs (28 atoms, 7 bands): from 3 s (82 irreducible k-points) to 4 s (536 irreducible k-points) on 4 vCPUs (AMD EPYC), summing to 10 s.", "Together these used 7.4 vCPU-hours."]}}